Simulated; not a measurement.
{"formula": "Sc3Cu3Bi4", "space_group": "I-43d", "property": "effective masses", "method": {"name": "r²SCAN without spin–orbit coupling or phonons, as the bare bands' conductivity masses, averaged over each edge's carriers at 300 K", "program": "The DFT code and BoltzTraP2 26.3.1", "known_error": "Without spin–orbit coupling, masses in compounds of Tl, Pb, Bi, Po or At can be far off, and in our tests on two lead chalcogenides were about four times the measured ones or more."}, "notes": ["The distance to the next band is the least at one k-point, among the states within 0.1 eV of the edge.", "Spin–orbit coupling on its heavy atoms can change the masses markedly.", "Spin–orbit coupling splits a degenerate valence top, and in our tests on nine cubic crystals made the holes' density-of-states mass 1.8 times lighter.", "Coordinates of k are in the reciprocal axes of the conventional cell.", "The remaining notes are on the crystal's structure and ground state.", "The ground state's band edges weren't searched for again with spin–orbit coupling, so its gap with that may be too wide. The ground state's two gaps alone don't show whether spin–orbit coupling has inverted the bands.", "With spin–orbit coupling a gap in r²SCAN is usually too narrow, unless the bands are inverted, so it needn't be nearer the real one than the gap without."], "caution": "Some of these results are doubtful; see the notes after them.", "values": {"electron_mass_mₑ": 0.49, "electron_density_of_states_mass_mₑ": 0.71, "effective_density_of_conduction_states_at_300_K_per_cm3": 1.5e+19, "conduction_bottom_at": "Γ", "distance_to_the_next_conduction_band_eV": 0.0, "hole_mass_mₑ": 1.1, "hole_density_of_states_mass_mₑ": 5.5, "effective_density_of_valence_states_at_300_K_per_cm3": 3.2e+20, "valence_top_at": "near k = (0.24, 0.05, 0)", "distance_to_the_next_valence_band_eV": 0.0}, "structure": {"cell": {"a": 9.523}, "sites": [["Sc", "12a", 0.375, 0, 0.25], ["Cu", "12b", 0.875, 0, 0.25], ["Bi", "16c", 0.082, 0.082, 0.082]], "relaxed_in": "r²SCAN", "starting_structure": "a calculated one from the Alexandria database"}, "ground_state": {"method": "r²SCAN", "program": "dft", "energy_above_hull_meV_per_atom": 132, "magnetic_order": "none"}, "notes_on_the_results": {"notes": ["Two bands meet at the conduction bottom, to within 5 meV.", "Two bands meet at the valence top, to within 5 meV.", "Spin–orbit coupling may invert these bands, which would make these masses false.", "The remaining notes are on the crystal's structure and ground state.", "In r²SCAN, a gap as narrow as this crystal's is often half the real one, or less."]}, "run_times": {"this_property": ["r²SCAN single point with band energies, 2 runs (20 atoms, 4×4×4 k-mesh): 12 s (bands at 1 k-point) and 17 s (bands at 10 k-points) on 4 vCPUs (AMD EPYC).", "r²SCAN single point with band energies, 5 runs (20 atoms, 4×4×4 k-mesh): from 12 s (bands at 59 k-points) to 2.0 min (bands at 320 k-points) on 16 vCPUs, summing to 5.5 min.", "BoltzTraP2, band interpolation and Boltzmann transport (20 atoms, 6 bands, 333 irreducible k-points): 6 s on 4 vCPUs (AMD EPYC).", "Together these used 91 vCPU-minutes."]}}